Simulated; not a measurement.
{"formula": "NiFeCrO4", "space_group": "P4_122", "property": "effective masses", "method": {"name": "r²SCAN+U without spin–orbit coupling or phonons, as the bare bands' conductivity masses, averaged over each edge's carriers at 300 K", "program": "The DFT code and BoltzTraP2 26.3.1"}, "notes": ["A carrier's mass is the harmonic mean over directions.", "The distance to the next band is the least at one k-point, among the states within 0.1 eV of the edge.", "A density-of-states mass is that of one band with both spins which would hold as many carriers.", "The moments are held in their order, which a real crystal may have lost at 300 K. Another order, even of nearly the same energy, can halve or double a heavy mass.", "These masses can depend strongly on the U, and with the same U two codes differed by a quarter in one of our tests. Real carriers in such a crystal may hop as small polarons, which are left out.", "Coordinates of k are in the reciprocal axes of the conventional cell.", "The remaining notes are on the crystal's structure and ground state.", "In our tests on oxides, the gap in r²SCAN with a U missed measured ones by 0.5 eV on average, and was about as often too wide as too narrow.", "r²SCAN+U can choose the wrong magnetic order, or give one to a crystal that really has none."], "caution": "Some of these results are doubtful; see the notes after them.", "values": {"electron_mass_mₑ": 13, "electron_masses_by_direction_mₑ": {"in the ab plane": 13, "along c": 14}, "electron_density_of_states_mass_mₑ": 9.8, "effective_density_of_conduction_states_at_300_K_per_cm3": 7.6e+20, "conduction_bottom_at": "X", "distance_to_the_next_conduction_band_of_its_spin_eV": 0.0, "distance_to_the_conduction_bottom_of_the_other_spin_eV": 1.47, "hole_mass_mₑ": 7.9, "hole_masses_by_direction_mₑ": {"in the ab plane": 6.5, "along c": 14}, "hole_density_of_states_mass_mₑ": 8.5, "effective_density_of_valence_states_at_300_K_per_cm3": 6.2e+20, "valence_top_at": "near k = (0.49, 0.49, 0.38)", "distance_to_the_next_valence_band_of_its_spin_eV": 0.0, "distance_to_the_valence_top_of_the_other_spin_eV": 0.73}, "structure": {"cell": {"a": 5.879, "c": 8.306}, "sites": [["Ni", "4a", 0, 0.2473, 0], ["Fe", "4c", 0.2515, 0.2515, 0.375], ["Cr", "4b", 0.5, 0.2465, 0], ["O", "8d", 0.0146, 0.2582, 0.7522], ["O", "8d", 0.2585, 0.4859, 0.9886]], "relaxed_in": "r²SCAN+U (U = 2.4 eV on Ni, 2.5 eV on Fe and 1 eV on Cr)", "starting_structure": "a calculated one from the Open Quantum Materials Database"}, "ground_state": {"method": "r²SCAN+U", "program": "dft", "energy_above_hull_meV_per_atom": 0, "magnetic_order": "ferrimagnetic"}, "notes_on_the_results": {"notes": ["HSE06 puts the conduction bottom at Γ, so the electrons' masses may differ from these.", "HSE06 puts the valence top at Z, so the holes' masses may differ from these."], "on_the_method": {"known_error": "We have no test on magnets or on bands as narrow as its electrons' and holes', whose masses depend strongly on the functional and the U, and whose real carriers often hop as small polarons."}}, "run_times": {"this_property": ["r²SCAN+U single point with band energies, 8 runs (28 atoms, 150 k-points, spin-polarised): from 20 s (bands at 1 k-point) to 2.2 min (bands at 160 k-points) on 16 vCPUs (AMD EPYC), summing to 11 min.", "BoltzTraP2, band interpolation and Boltzmann transport (28 atoms, 22 bands, 218 irreducible k-points): 5 s on 4 vCPUs (AMD EPYC).", "Together these used 2.9 vCPU-hours."]}}